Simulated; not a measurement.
{"formula": "Ta4Co2N", "space_group": "Fd-3m", "property": "plasma frequency and Fermi velocity", "method": {"name": "r²SCAN", "program": "The DFT code and BoltzTraP2 26.3.1", "known_error": "In our tests on 28 metals, its plasma frequencies missed the measured ones by 13% in the median and were mostly too high, most of all in the magnets Fe and FeSn, at 1.7 and 2.6 times the measured."}, "notes": ["BoltzTraP2 interpolated the bands from 145 irreducible k-points. The sums over the Fermi surface are at 300 K, without spin–orbit coupling. The plasma frequency is Drude's, unscreened. All electrons are taken to have one mean free path λ, which isn't calculated. Correlations that make electrons heavier are left out.", "These are the figures of the magnetic order that is given, and can change much with that order.", "The remaining notes are on the crystal's structure and ground state.", "r²SCAN can give a metal moments that are too large, or that the real one lacks, and can choose the wrong order."], "values": {"plasma_frequency_eV": 1.6, "rms_fermi_velocity_1e5_m_per_s": 1.64, "resistivity_times_mean_free_path_1e-16_ohm_m2": 35.8, "spin_polarisation_of_current_percent": -32}, "structure": {"origin_choice": 2, "cell": {"a": 11.552}, "sites": [["Ta", "16c", 0, 0, 0], ["Ta", "48f", 0.4376, 0.125, 0.125], ["Co", "32e", 0.208, 0.208, 0.208], ["N", "16d", 0.5, 0.5, 0.5]], "relaxed_in": "r²SCAN", "starting_structure": "a calculated one from the Materials Project"}, "ground_state": {"method": "r²SCAN", "program": "dft", "energy_above_hull_meV_per_atom": 0, "magnetic_order": "ferromagnetic"}, "notes_on_the_results": {"notes": ["The mean plasma frequency is 0.93 eV for the majority spin and 1.30 eV for the minority spin, which add in squares. In these sums the two spins have 0.09 and 0.41 states per eV and atom, with root-mean-square velocities of 2.26 and 1.47 × 10⁵ m/s. With one relaxation time, the current's spin polarisation is 32%, in favour of the minority spin."]}, "run_times": {"this_property": ["r²SCAN single point with band energies, 10 runs (28 atoms, 6×6×6 k-mesh, spin-polarised): from 26 s (bands at 16 k-points) to 1.9 min (bands at 160 k-points) on 16 vCPUs (AMD EPYC), summing to 12 min.", "BoltzTraP2, band interpolation and Boltzmann transport, 4 runs (28 atoms, 31 bands): from 5 s (16 irreducible k-points) to 6 s (145 irreducible k-points) on 4 vCPUs (AMD EPYC), summing to 22 s.", "Together these used 3.3 vCPU-hours."]}}